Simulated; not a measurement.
{"formula": "Ba3NpTi2O9", "space_group": "P-3m1", "property": "band gap", "method": {"name": "HSE06, without phonons or spin–orbit coupling", "program": "dft", "known_error": "We have no test on such magnets, and in our tests on four magnetic dioxides of actinides HSE06 missed the measured gap by 0.3 eV on average."}, "notes": ["Whether the gap is direct is judged in the zone of the magnetic cell, which is twice as large as the crystal's primitive cell and folds its bands.", "Spin–orbit coupling, which is left out, splits a partly filled f shell, and may change this gap markedly.", "The remaining notes are on the crystal's structure and ground state.", "A partly filled 5f shell has several states in r²SCAN, and a calculation can end in one that is up to 0.1 eV per atom above the lowest, with another gap and another ranking of the magnetic orders.", "The ground state's moments on neptunium are the spins alone, without the orbital moments that spin–orbit coupling brings. The real moments on neptunium, and their order, may be quite different, or they may vanish.", "r²SCAN puts the filled 5f levels of neptunium too high and the empty ones too low, so the real gap may be much wider than r²SCAN's, as it was by 1.5 to 2 eV in our tests of three dioxides.", "r²SCAN can choose the wrong magnetic order, or give one to a crystal that really has none."], "caution": "The crystal's structure or ground state is in some doubt; see the notes after the results.", "structure": {"cell": {"a": 5.825, "c": 7.205}, "sites": [["Ba", "1a", 0, 0, 0], ["Ba", "2d", "1/3", "2/3", 0.3171], ["Np", "1b", 0, 0, 0.5], ["Ti", "2d", "1/3", "2/3", 0.8412], ["O", "3e", 0.5, 0, 0], ["O", "6i", 0.176, 0.824, 0.6826]], "relaxed_in": "r²SCAN", "starting_structure": "a calculated one from the Alexandria database"}, "values": {"band_gap_eV": 2.49, "gap_type": "direct", "least_direct_gap_eV": 2.49, "band_gap_with_spin_orbit_eV": null}, "ground_state": {"method": "r²SCAN", "program": "dft", "energy_above_hull_meV_per_atom": 19, "band_gap_eV": 0.99, "band_gap_with_spin_orbit_eV": 0.83, "magnetic_order": "antiferromagnetic", "kind_of_order_is_decided_in_this_method": false}, "notes_on_the_results": {"notes": ["HSE06 with spin–orbit coupling isn't set up here for magnets. The change that the coupling makes in r²SCAN would leave a gap of 2.32 eV, but what it does to this partly filled shell there needn't hold in HSE06.", "The remaining notes are on the crystal's structure and ground state.", "The magnetic order is undecided, since the states that were compared may fill their orbitals differently.", "A run with spin–orbit coupling can settle in several states, so it was started both afresh and from the saved density of a run without the coupling. The start from the density gives the values with the coupling, since it ended 120 meV per Np atom below the fresh start, which had a gap of 0.71 eV. These starts can't rule out a still lower state. Each run that read the density was on the DFT code, and its time includes a repeat of the run that saved it."]}, "run_times": {"this_property": ["HSE06 single point with band energies (30 atoms, 24 k-points, bands at 5 k-points, spin-polarised): 65 min on 16 vCPUs (Intel Xeon).", "HSE06 single point with band energies (30 atoms, 24 k-points, bands at 5 k-points, spin-polarised): 20 min on 32 vCPUs (Intel Xeon).", "PBEsol+U single point, 2 runs (30 atoms, 9 k-points, spin-polarised): 12 to 15 s each on 4 vCPUs (AMD EPYC).", "PBEsol+U search for the lowest filling of the orbitals (30 atoms, 9 k-points, spin-polarised, light settings): 2.5 min on 4 vCPUs (AMD EPYC).", "Together these used 28 vCPU-hours."]}}